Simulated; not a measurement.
{"formula": "Cs3Tb2DyS6", "space_group": "C2/m", "property": "point defect", "of": {"defect": "Cs vacancy", "site": ["Cs", "4g", 0, 0.3331, 0]}, "method": {"name": "r²SCAN+rVV10 supercell at one k-point, searched from several starting structures in PBEsol, corrected for its size, and set against HSE06's band edges", "program": "VASP 6.6.1, with our DFT code for the band edges and the permittivity, and pydefect 0.10.1 for the correction", "known_error": "This sort of defect wasn't checked systematically, but donors' levels deeper than 0.1 eV were 0.4 eV from measured ones on average, and anion vacancies' 0.6 eV, and localised holes were up to 0.8 eV too deep; formation energies were 0.5 eV off for Schottky and Frenkel pairs, nearly all in halides, and a like calculation of neutral oxygen vacancies was 0.8 eV off."}, "notes": ["The remaining notes are on the crystal's structure and ground state.", "Tb and Dy are calculated as trivalent, with their 4f electrons held in the core, so those moments and levels are left out. Their PAW files are pslibrary's, regenerated with an added f projector that was set by agreement with VASP.", "The gap in r²SCAN+rVV10 is usually too narrow, but the 4f levels that are left out, above all Pr's and Tb's, can really lie inside a wide gap, and make the real one narrower still."], "caution": "Some of these results are doubtful; see the notes after them.", "structure": {"cell": {"a": 7.043, "b": 12.2, "c": 8.36, "beta": 106.31}, "sites": [["Cs", "2a", 0, 0, 0], ["Cs", "4g", 0, 0.3331, 0], ["Tb", "4h", 0, 0.1666, 0.5], ["Dy", "2d", 0, 0.5, 0.5], ["S", "4i", 0.2291, 0, 0.6835], ["S", "8j", 0.2271, 0.334, 0.6833]], "relaxed_in": "r²SCAN+rVV10", "starting_structure": "a calculated one from the Alexandria database"}, "values": {"host_band_gap_eV": 2.99, "stable_charges": [0, -1], "further_charges_may_be_stable": true, "transition_levels": [{"charges": "0/-1", "above_valence_band_eV": 0.35, "below_conduction_band_eV": 2.64}], "formation_energy_with_fermi_level_at_valence_band_top_eV": {"0": 1.15, "-1": 1.5}, "formation_energy_with_fermi_level_in_mid_gap_eV": 0.0, "growth_for_these_energies": {"favours_the_defect": "most", "chemical_potentials_from_elements_at_0_K_eV": {"Cs": -2.52}, "in_equilibrium_with": ["solid CsTbS₂ from the Materials Project", "solid TbS₂ from the Materials Project"]}, "opposite_growth": {"chemical_potentials_from_elements_at_0_K_eV": {"Cs": 0.0}, "in_equilibrium_with": ["elemental Cs"], "adds_to_formation_energy_eV": 2.52}, "unpaired_electrons": {"0": 1, "-1": 0}}, "ground_state": {"method": "r²SCAN+rVV10", "program": "our DFT code", "energy_above_hull_meV_per_atom": 3, "magnetic_order_without_4f_moments": "none"}, "notes_on_the_results": {"notes": ["Charges from +1 to −1 were calculated, in a supercell of 48 atoms whose images lie 11.7 Å apart. There, at one mean-value k-point, away from Γ, VASP relaxed six defect structures with PBEsol, and then, with r²SCAN+rVV10, the best at each charge that the defect held. A relaxation stops, often at its first step in the second functional, once it is predicted to gain under 4 meV more in the first or 8 meV in the second, and that gain is counted. One that runs out of steps may have up to 50 meV left. The size correction (after Kumagai and Oba) uses a static permittivity of 8.8 to 13.4 by axis. Of two sites it is on the one that is lowest at a charge of −1, by 0.00 eV in PBEsol. Its other charges were started only there, and on another site its levels may differ.", "Aligned by the mean electrostatic potential, HSE06's valence-band top lies 0.37 eV below r²SCAN+rVV10's, and its conduction-band bottom 0.22 eV above r²SCAN+rVV10's, whose gap is 2.40 eV with the supercell's settings. The 4f electrons of Tb and Dy are held in the core, so any band edge, level or trapping that they would bring is left out. Unless it is said below, a deep level stays put while those edges move, so its depth changes by that edge's shift.", "At the level (0/−1) the hole is localised on a pair of S that were 3.73 Å apart. Its energy is taken from the orbital that it empties, in the distorted cell with that orbital filled, since r²SCAN would spread it out, and moves with the valence-band top from r²SCAN to HSE06. In our tests holes that spread this far over their neighbours came out 0.2 to 0.3 eV too deep in a cell of the usual size. So this acceptor may really be shallow. It isn't known whether the defect can turn positive, since no starting structure put a second hole into the first one's distortion.", "At a charge of −1, its 6 nearest S (at first 3.46 Å away) move about 0.05 Å outwards, and its 6 nearest Cs (at first 4.07 Å away) move about 0.15 Å inwards. At a charge of 0 the defect has the localised hole. It is shared by two S, which close from 3.73 to 3.52 Å and hold 36% and 21% of its orbital.", "These energies put the crystal 3 meV per atom above its competing phases of other formulas, which is within the functional's error, so it is taken as level with them, which narrows the chemical potentials' range or fixes them.", "The following capture's numbers are only for information, and aren't settled, since the carrier is loosely trapped, and in GaN such a one's emission came out 0.8 eV too low. At a charge of 0 the defect can capture an electron from the conduction-band bottom, which frees 2.64 eV. The atoms then move, by 2.8 amu^½ Å in mass-weighted distance, and give 0.47 eV to phonons, so the emission peaks at 2.17 eV. Of that relaxation, 0.22 eV is the correction for the cell's size, mostly for the ions' polarisation beyond it. The motion and its forces are only those within the cell. By the forces that set off that motion, the phonons' mean energy is 23 meV, and so the Huang–Rhys factor is 20. That makes the band 0.25 eV wide at half its height in the cold, and 0.38 eV at 300 K. The two states' parabolas cross 2.5 eV up, which is the classical barrier to capture without light. Any error in HSE06's gap passes into these energies.", "With the Fermi level less than 1.50 eV below the conduction-band bottom its energy is below zero, so it would form until it had pushed the Fermi level back.", "HSE06 often makes so wide a gap too narrow, by a few tenths of an eV or, in the widest, by over 2 eV, so levels may lie further from one edge or both than is given, and one just inside the true gap may be missed. The edges' error also passes into the formation energies of charged states, and of those with a shallow or localised carrier."]}, "run_times": {"this_property": ["Our DFT code, r²SCAN single point, 2 runs (12 atoms): 14 s (30 k-points) and 31 s (108 k-points) on 4 vCPUs (Intel Xeon).", "Our DFT code, r²SCAN single point with band energies, 2 runs (12 atoms, 30 k-points): 10 s (bands at 51 k-points) and 17 s (bands at 77 k-points) on 16 vCPUs (Intel Xeon).", "Our DFT code, r²SCAN single point with band energies, 2 runs (12 atoms): 23 s (4×4×4 k-mesh, bands at 4 k-points) and 28 s (30 k-points, bands at 36 k-points) on 4 vCPUs (Intel Xeon).", "Our DFT code, HSE06 single point with band energies (12 atoms, 30 k-points, bands at 3 k-points): 3.1 min on 16 vCPUs (Intel Xeon).", "Our DFT code, r²SCAN DFPT Γ-point phonons, permittivity and Born charges with their ground state (12 atoms, 48 k-points, 4×4×4 k-mesh for the field's response in a reduced basis, 288-point k-mesh for the sum of the electric susceptibility): 9.8 min on 16 vCPUs (Intel Xeon).", "pydefect, finite-size charge corrections, 11 runs: 1 to 2 s each on 4 vCPUs (AMD EPYC), summing to 13 s.", "Its runs, timed or not, include those on the perfect crystal, and any on an element, but not those behind its hull of competing phases."]}}